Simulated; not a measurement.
{"formula": "HfZrO4", "space_group": "I4_1md", "property": "phonon spectrum", "method": {"name": "harmonic phonons by finite displacements in r²SCAN", "program": "The DFT code for the forces and phonopy 4.13 for the interpolation, with our own scripts for the force constants and sums", "known_error": "In our tests of r²SCAN on insulators without moments, the highest optical frequency at Γ, without any longitudinal shift, was typically 1.3% from the measured one (91 crystals) and the entropy at 298 K 1.2% (62), with nine in ten within about 6 and 4%, but one soft polar mode was 30% too low."}, "notes": ["The force constants are from frozen waves at 4 distinct wavevectors, on a superlattice that is at least 11 Å across.", "The LO–TO splitting is from Born charges and ε∞ found by perturbation theory with r²SCAN.", "The sums over the modes are given whether or not the crystal survives to each temperature, and leave out anharmonicity and thermal expansion.", "An instability between the calculated wavevectors could be missed, as could a weak one to a uniform strain.", "The Debye temperature is that of a Debye spectrum with the same mean frequency, and can lie far from the usual one, which rests on the sound waves.", "The dispersion's lines are in the reciprocal axes of the conventional cell, and run from Γ up to the wave that doubles the primitive cell. A point with * is interpolated, which is least sure for the lowest branches, and can make a real mode imaginary. At ζ = 0 the longitudinal modes have their shift for that direction.", "Wavevectors q are in the reciprocal axes of the conventional cell.", "The values leave out spin–orbit coupling.", "The remaining notes are on the crystal's structure and ground state.", "The gap in r²SCAN is typically 20 to 30% too narrow, by our tests."], "values": {"has_imaginary_modes": false, "highest_frequency_cm-1": 790, "optical_frequencies_at_gamma_cm-1": [73, 73, 106, 123, 177, 177, 210, 210, 216, 216, 239, 239, 264, 268, 268, 306, 311, 391, 412, 445, 445, 455, 455, 464, 464, 491, 492, 493, 493, 614, 692, 693, 790], "frequencies_at_zone_boundary_cm-1": {"q = (0, 0, 1)": [57, 57, 88, 88, 96, 96, 163, 163, 212, 212, 266, 266, 275, 275, 278, 278, 298, 298, 326, 326, 351, 351, 405, 405, 459, 459, 468, 468, 496, 496, 560, 560, 683, 683, 764, 764], "q = (1/2, 0, 1/2)": [66, 73, 109, 124, 134, 155, 167, 181, 194, 218, 219, 242, 250, 254, 255, 264, 266, 289, 334, 350, 400, 401, 412, 417, 463, 478, 482, 483, 485, 503, 561, 569, 694, 710, 734, 742], "q = (1/2, 1/2, 0)": [88, 88, 92, 92, 120, 120, 155, 155, 193, 193, 221, 221, 232, 232, 291, 291, 315, 315, 352, 352, 360, 360, 410, 410, 470, 470, 508, 508, 541, 541, 555, 555, 668, 668, 764, 764]}, "dispersion_cm-1": {"(ζ, 0, 0)": {"ζ = 0": [0, 0, 0, 73, 73, 106, 123, 177, 178, 210, 216, 216, 239, 239, 261, 264, 268, 306, 311, 337, 391, 412, 445, 452, 455, 463, 464, 491, 492, 493, 493, 614, 692, 693, 739, 790], "ζ = 1/2*": [62, 68, 90, 93, 98, 122, 161, 165, 173, 188, 221, 241, 255, 258, 269, 281, 297, 317, 327, 343, 366, 367, 404, 431, 452, 462, 475, 492, 498, 533, 562, 571, 670, 689, 752, 783], "ζ = 1": [57, 57, 88, 88, 96, 96, 163, 163, 212, 212, 266, 266, 275, 275, 278, 278, 298, 298, 326, 326, 351, 351, 405, 405, 459, 459, 468, 468, 496, 496, 560, 560, 683, 683, 764, 764]}, "(ζ, ζ, 0)": {"ζ = 0": [0, 0, 0, 73, 73, 106, 123, 177, 178, 210, 216, 216, 239, 239, 261, 264, 268, 306, 311, 337, 391, 412, 445, 452, 455, 463, 464, 491, 492, 493, 493, 614, 692, 693, 739, 790], "ζ = 1/4*": [58, 79, 82, 94, 104, 109, 144, 154, 158, 215, 216, 222, 245, 246, 265, 266, 293, 315, 321, 344, 379, 382, 426, 429, 465, 470, 479, 499, 507, 522, 523, 600, 682, 683, 742, 786], "ζ = 1/2": [88, 88, 92, 92, 120, 120, 155, 155, 193, 193, 221, 221, 232, 232, 291, 291, 315, 315, 352, 352, 360, 360, 410, 410, 470, 470, 508, 508, 541, 541, 555, 555, 668, 668, 764, 764]}, "(0, 0, ζ)": {"ζ = 0": [0, 0, 0, 73, 73, 106, 123, 177, 177, 210, 210, 216, 216, 239, 239, 268, 268, 302, 306, 391, 412, 445, 445, 455, 455, 464, 464, 491, 492, 493, 493, 614, 692, 693, 698, 790], "ζ = 1/2*": [61, 61, 75, 75, 168, 176, 177, 177, 186, 219, 219, 241, 251, 251, 253, 257, 257, 313, 313, 359, 403, 403, 418, 418, 442, 443, 476, 476, 490, 507, 507, 602, 672, 725, 725, 755], "ζ = 1": [57, 57, 88, 88, 96, 96, 163, 163, 212, 212, 266, 266, 275, 275, 278, 278, 298, 298, 326, 326, 351, 351, 405, 405, 459, 459, 468, 468, 496, 496, 560, 560, 683, 683, 764, 764]}}, "density_of_states": {"bin_width_cm-1": 40, "percent_of_modes": [0, 3, 9, 7, 7, 8, 11, 7, 4, 4, 8, 7, 9, 4, 2, 0, 2, 4, 4, 2]}, "mean_frequency_cm-1": 350, "mean_frequency_by_element_cm-1": {"Hf": 153, "Zr": 218, "O": 433}, "debye_temperature_of_the_mean_frequency_K": 672, "widest_gap_cm-1": 46, "branch_groups": [{"branches": 32, "range_cm-1": [0, 614], "kinetic_energy_percent": {"O": 63, "Hf": 19, "Zr": 18}}, {"branches": 4, "range_cm-1": [660, 790], "kinetic_energy_percent": {"O": 97}}], "zero_point_energy_meV_per_atom": 65.2, "vibrational_free_energy_meV_per_atom": {"50 K": 65, "100 K": 63, "200 K": 54, "298 K": 38, "600 K": -49, "1000 K": -220}, "vibrational_entropy_J_per_K_mol_atoms": {"50 K": 1.2, "100 K": 4.8, "200 K": 12.7, "298 K": 19.7, "600 K": 34.7, "1000 K": 46.9}, "isochoric_heat_capacity_J_per_K_mol_atoms": {"50 K": 2.8, "100 K": 7.8, "200 K": 15.3, "298 K": 19.3, "600 K": 23.2, "1000 K": 24.3}, "isochoric_specific_heat_at_298_K_J_per_g_K": 0.346, "mean_on_site_force_constant_N_per_m": {"Hf": 340, "Zr": 323, "O": 204}, "rms_displacement_along_one_axis_at_298_K_Å": {"Hf": 0.06, "Zr": 0.063, "O": 0.075}, "rms_displacement_along_one_axis_at_0_K_Å": {"Hf": 0.028, "Zr": 0.033, "O": 0.055}, "rms_displacement_by_axis_at_298_K_Å": {"Hf": {"c": 0.052, "perpendicular to c": 0.063}, "Zr": {"c": 0.054, "perpendicular to c": 0.067}, "O": {"c": 0.067, "perpendicular to c": 0.079}}}, "structure": {"cell": {"a": 6.863, "c": 6.478}, "sites": [["Hf", "4a", 0, 0, 0], ["Zr", "4a", 0, 0, 0.5], ["O", "8b", 0, 0.1942, 0.7518], ["O", "8b", 0, 0.195, 0.2479]], "relaxed_in": "r²SCAN", "starting_structure": "a calculated one from the Alexandria database"}, "ground_state": {"method": "r²SCAN", "program": "dft", "energy_above_hull_meV_per_atom": 52, "magnetic_order": "none"}, "notes_on_the_results": {"notes": ["The optical frequencies at Γ are without the shift of the longitudinal modes, which takes none above the highest.", "The zone's boundary is listed only where a wave doubles the cell. The softest mode there has 63% of its kinetic energy on Hf and 31% on Zr, and moves the atoms mostly perpendicular to c.", "The remaining notes are on the crystal's structure and ground state.", "Another structure of this formula, one from the Materials Project in space group I4_1md too but with its atoms arranged differently, lies 14 meV per atom below the crystal."]}, "run_times": {"this_property": ["r²SCAN single point, 50 runs: from 16 s (12 atoms, 4×4×4 k-mesh) to 62 s (24 atoms, 32 k-points) on 4 vCPUs (AMD EPYC), summing to 36 min.", "r²SCAN DFPT permittivity and Born charges with their ground state (12 atoms, 4×4×4 k-mesh, further k-points of its own for the field's response): 34 s on 4 vCPUs (AMD EPYC).", "phonopy, phonon spectrum and thermal properties from given force constants (12 atoms): 5 s on 4 vCPUs (Intel Xeon).", "phonopy, phonon density of states from given force constants (12 atoms): 2 s on 4 vCPUs (Intel Xeon).", "phonopy, phonon dispersion from given force constants (12 atoms): 2 s on 4 vCPUs (Intel Xeon).", "Together these used 2.4 vCPU-hours."]}}